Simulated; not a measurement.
{"formula": "CaY2Zn6", "space_group": "P6/mmm", "property": "Bader charges", "method": {"name": "r²SCAN, with Bader's analysis of the density", "program": "our DFT code", "known_error": "In our tests on over 100 crystals, our DFT code's and VASP's mean charges of an element differed by 0.01 e in the median, and by about 0.3 e at most, in perchlorates, where our DFT code's match a calculation with all the electrons."}, "notes": ["A Bader charge is not an oxidation state: in a salt it's usually smaller, and in an alloy it also counts how the atoms share the space.", "Our own script averages the atoms' charges, and gives any maximum of the density on a bond between two like atoms of a non-metal or metalloid to those atoms.", "Electrons between the atoms, as in an electride, count as an atom's unless the density has a maximum there."], "structure": {"cell": {"a": 7.695, "c": 3.555}, "sites": [["Ca", "1a", 0, 0, 0], ["Y", "2c", "1/3", "2/3", 0], ["Zn", "6k", 0.3346, 0, 0.5]], "relaxed_in": "r²SCAN", "starting_structure": "a calculated one from the Alexandria database"}, "values": {"mean_charges_e": {"Ca": 1.36, "Y": 1.63, "Zn": -0.77}, "mean_basin_volumes_Å3": {"Ca": 13.9, "Y": 16.7, "Zn": 22.5}}, "ground_state": {"method": "r²SCAN", "program": "our DFT code", "energy_above_hull_meV_per_atom": 24, "magnetic_order": "none"}, "run_times": {"this_property": ["Our DFT code, r²SCAN single point with Bader charges (9 atoms, 686 k-points): 24 s on 4 vCPUs (AMD EPYC)."]}}